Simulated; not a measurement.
{"material": "amorphous SiO₂/largely crystalline HfO₂ with an oxide layer of 75% Pb and 25% Cs", "family": "dipole layers between amorphous silica and largely crystalline hafnia", "design": {"dopant": "Cs", "codopant": "Pb", "share": 75}, "added_cations_1e14_per_cm2": {"Cs": 1.81, "Pb": 5.44}, "method": "Learned potentials made this structure. NEP89 quenched the two films, and PET-MAD relaxed them, and then, with every mass set to 25 u, melted the middle of the stack at 5000 K, held it at 3200 K for 4.5 ps, cooled it to 1400 K in 9 ps and then to 100 K, and relaxed it. r²SCAN at 500 eV (PAW, Γ point, dipole correction) then relaxed it for up to 12 steps, towards 0.12 eV/Å. Atoms tagged 0 stayed where the potentials put them, and those tagged 2 moved as one body. The undoped stacks' and crystalline oxides' values were calculated beforehand in the DFT code, with the same PAW files. A threshold shift is the vacuum step of a blank, which is the same stack with a layer of HfO₂, less this stack's.", "check_against_measurements": "This method missed its check: for six elements, differences between mean shifts were 0.32 V off, where 0.25 was allowed and predicting no change gives 0.44. That supports a large change's direction, and not its size. The other quantities are unchecked. No measured shift was compared for Cs. No measured shift was compared for Pb.", "limits": "There is no silicon channel, gate metal or fixed charge, and the layer was put at the interface by hand. The potentials have no explicit long-range electrostatics. PET-MAD's energies favour large dipoles more than r²SCAN's do, so it probably exaggerates differences between layers. The slab's free faces can set its gap. The melt's height is fixed by an assumed volume for each oxide, which the added thickness mostly repeats.", "note": "This is one small glass. Its step scatters from glass to glass by 0.6 to 1.2 V, depending on the layer, so only the mean of many is a prediction. A state's shares are as the DFT code divides it among the atoms, and another division would give other shares.", "zero_of_the_shifts": "The blank only adds HfO₂ to HfO₂, which should shift nothing, yet its vacuum step lies 0.26 ± 0.05 V from that of the stack with no layer, for an unknown cause. So the zero of these shifts is unsure by about that much, and those from the blank were mostly more negative than the measured ones.", "threshold_shift_of_all_cells_V": {"mean": -1.32, "standard_error": 0.08, "cells": 127, "mean_from_the_stack_with_no_layer": -1.052}, "r2SCAN": {"vacuum_step_hafnia_less_silica_eV": 1.92, "slab_gap_eV": 2.026, "highest_filled_state_shares": {"Si": 0.0, "O": 0.95, "Hf": 0.03, "Cs": 0.0, "Pb": 0.01}, "lowest_empty_state_shares": {"Si": 0.06, "O": 0.46, "Hf": 0.0, "Cs": 0.0, "Pb": 0.48}, "threshold_shift_V": -3.339, "largest_force_left_eV_per_angstrom": 0.096, "dopants": {"Cs": {"effective_coordination_number": 4.41, "oxygen_bond_angstrom": 3.059, "share_of_its_oxygens_on_Si": 0.78, "share_of_its_oxygens_on_Hf": 0.44}, "Pb": {"effective_coordination_number": 3.35, "oxygen_bond_angstrom": 2.348, "share_of_its_oxygens_on_Si": 0.53, "share_of_its_oxygens_on_Hf": 0.53}}, "Si_O_Si_bridges": 43, "oxygens_on_one_Si": 10, "O_O_bonds": 0}, "structure_from_the_learned_potentials": {"cell_angstrom": [10.5, 10.5, 30.0], "elements": "Si O O Si Si Si Si O O Si Si O Si O O O O O O Si O O Si O O O O Si O Si O Si O O O O O O Si O O O Si O Si O Si Si O Si O Si Si O O Si O O O O O O O Si O Si O O O O O O O O O Hf Hf Hf O O O Hf O Hf O Hf O Hf Hf Hf O O O Hf O O Hf Hf O O Hf Hf O O O Hf O O Hf O O Hf O O O O O Hf Hf O O Hf O O Hf O O Hf Hf O O O O O O O O O O O Hf O O O O Cs O Pb Pb O Pb Pb O O Pb Cs O O Pb", "tags": "000110000011010101110110011001011111011101001111100011011110010010101010121212222212222122112112112121211122111211212122112212222111211211211122111111111111111", "positions_angstrom": [[0.76, 0.581, 5.984], [4.452, 4.374, 8.15], [8.65, 3.185, 6.873], [1.674, 6.728, 17.209], [9.951, 5.185, 10.45], [4.683, 7.5, 6.683], [5.706, 1.906, 6.076], [0.191, 9.733, 6.69], [2.17, 0.05, 5.331], [8.631, 1.666, 6.284], [6.104, 7.031, 10.686], [4.53, 7.03, 10.396], [9.533, 9.768, 7.833], [10.395, 5.445, 13.827], [4.379, 6.017, 6.07], [0.644, 4.629, 11.394], [1.183, 1.844, 6.909], [2.254, 1.761, 11.9], [8.617, 4.853, 11.295], [6.19, 1.811, 12.869], [5.341, 3.475, 5.812], [5.77, 10.101, 9.347], [7.419, 4.82, 12.393], [3.704, 10.429, 7.586], [3.813, 7.754, 8.039], [6.341, 8.49, 11.416], [10.262, 6.767, 10.226], [9.352, 4.511, 7.477], [2.787, 3.875, 6.173], [1.125, 5.41, 12.784], [4.206, 8.718, 5.693], [9.133, 5.461, 14.867], [10.41, 10.003, 9.172], [7.829, 5.395, 13.82], [9.043, 4.274, 15.94], [6.638, 0.743, 11.615], [7.197, 1.58, 5.533], [8.23, 9.769, 10.301], [3.226, 4.325, 9.242], [6.322, 5.83, 11.754], [8.646, 0.603, 7.526], [3.679, 3.792, 10.675], [1.56, 3.396, 7.12], [2.054, 3.38, 8.666], [3.257, 7.232, 9.44], [2.324, 4.583, 13.425], [0.84, 7.752, 11.004], [3.603, 2.243, 11.224], [2.106, 8.18, 10.085], [7.62, 7.162, 7.832], [9.89, 1.242, 5.291], [4.726, 0.668, 8.616], [6.674, 9.906, 10.684], [4.697, 2.209, 12.417], [8.622, 8.436, 7.829], [9.776, 10.197, 10.652], [7.067, 6.872, 9.369], [4.01, 1.376, 9.876], [7.81, 9.665, 18.576], [9.582, 4.357, 9.073], [0.354, 4.46, 6.841], [0.055, 9.072, 11.558], [4.675, 0.869, 5.356], [4.265, 4.461, 6.525], [9.74, 1.184, 11.226], [3.661, 10.243, 5.961], [2.543, 5.791, 9.317], [8.454, 5.859, 7.248], [1.411, 6.956, 12.311], [5.608, 1.663, 7.693], [7.066, 3.211, 12.387], [6.298, 7.531, 6.945], [9.921, 5.107, 21.036], [6.498, 1.537, 24.707], [10.148, 8.684, 21.066], [5.06, 1.536, 23.181], [0.762, 5.183, 19.411], [10.315, 5.031, 23.177], [6.172, 10.285, 22.894], [8.943, 5.03, 24.645], [3.646, 6.791, 22.702], [10.31, 1.535, 23.178], [8.117, 1.517, 19.486], [5.057, 8.537, 23.187], [3.644, 10.289, 22.699], [7.645, 10.284, 24.279], [8.904, 3.276, 22.694], [3.441, 6.891, 20.52], [7.648, 6.783, 24.28], [7.648, 3.28, 24.277], [0.853, 5.283, 17.259], [5.22, 9.908, 18.847], [3.686, 8.541, 24.659], [8.842, 3.129, 20.45], [2.662, 0.294, 18.83], [8.898, 6.786, 22.695], [4.065, 10.33, 20.462], [8.708, 10.278, 20.357], [1.246, 8.536, 24.706], [7.058, 3.737, 20.436], [2.395, 6.786, 24.284], [5.769, 4.766, 19.372], [6.181, 3.284, 22.886], [10.226, 10.018, 18.903], [4.848, 1.57, 21.064], [3.108, 3.171, 20.644], [0.931, 3.283, 22.886], [6.504, 5.032, 24.707], [1.191, 10.351, 20.269], [2.219, 5.152, 20.826], [9.386, 4.107, 18.727], [2.397, 3.283, 24.28], [2.117, 6.719, 18.816], [7.462, 7.545, 17.522], [0.924, 6.785, 22.893], [4.925, 8.454, 21.027], [0.922, 10.286, 22.893], [8.86, 6.99, 20.668], [2.393, 10.287, 24.283], [8.938, 8.535, 24.65], [9.76, 6.808, 18.857], [6.293, 8.228, 19.168], [3.688, 1.536, 24.656], [3.653, 3.282, 22.698], [8.32, 5.611, 17.592], [6.173, 6.786, 22.896], [1.251, 5.033, 24.706], [10.309, 8.536, 23.179], [5.064, 5.033, 23.183], [2.453, 8.844, 20.623], [9.014, 6.766, 15.796], [9.018, 10.056, 16.164], [8.894, 10.286, 22.692], [4.689, 5.094, 21.087], [7.563, 8.575, 20.754], [6.498, 8.535, 24.709], [2.299, 1.357, 21.025], [7.338, 6.196, 19.667], [1.246, 1.539, 24.708], [0.768, 8.039, 16.921], [9.36, 8.656, 17.449], [4.26, 3.343, 18.96], [3.692, 5.034, 24.651], [8.938, 1.53, 24.652], [2.531, 2.893, 15.845], [1.577, 9.213, 14.562], [6.604, 4.698, 17.518], [1.374, 2.486, 13.778], [8.15, 2.315, 10.245], [6.432, 1.234, 14.275], [7.576, 0.99, 17.272], [3.953, 1.547, 17.524], [4.833, 6.715, 19.034], [10.089, 1.312, 21.043], [0.43, 2.95, 17.147], [6.731, 8.671, 14.703], [2.835, 6.606, 16.091], [1.451, 3.306, 19.233], [3.804, 4.744, 15.405]]}, "structure_after_r2SCAN": {"cell_angstrom": [10.5, 10.5, 30.0], "elements": "Si O O Si Si Si Si O O Si Si O Si O O O O O O Si O O Si O O O O Si O Si O Si O O O O O O Si O O O Si O Si O Si Si O Si O Si Si O O Si O O O O O O O Si O Si O O O O O O O O O Hf Hf Hf O O O Hf O Hf O Hf O Hf Hf Hf O O O Hf O O Hf Hf O O Hf Hf O O O Hf O O Hf O O Hf O O O O O Hf Hf O O Hf O O Hf O O Hf Hf O O O O O O O O O O O Hf O O O O Cs O Pb Pb O Pb Pb O O Pb Cs O O Pb", "tags": "000110000011010101110110011001011111011101001111100011011110010010101010121212222212222122112112112121211122111211212122112212222111211211211122111111111111111", "positions_angstrom": [[0.76, 0.581, 5.984], [4.452, 4.374, 8.15], [8.65, 3.185, 6.873], [1.556, 6.506, 16.946], [9.925, 5.169, 10.462], [4.683, 7.5, 6.683], [5.706, 1.906, 6.076], [0.191, 9.733, 6.69], [2.17, 0.05, 5.331], [8.631, 1.666, 6.284], [6.061, 7.006, 10.652], [4.482, 7.042, 10.388], [9.533, 9.768, 7.833], [10.326, 5.384, 13.691], [4.379, 6.017, 6.07], [0.662, 4.635, 11.327], [1.183, 1.844, 6.909], [2.159, 1.752, 11.782], [8.583, 4.728, 11.254], [6.126, 1.734, 12.841], [5.341, 3.475, 5.812], [5.764, 10.075, 9.304], [7.347, 4.747, 12.319], [3.704, 10.429, 7.586], [3.813, 7.754, 8.039], [6.323, 8.454, 11.378], [10.176, 6.768, 10.253], [9.352, 4.511, 7.477], [2.787, 3.875, 6.173], [1.133, 5.392, 12.747], [4.206, 8.718, 5.693], [9.07, 5.351, 14.733], [10.396, 10.019, 9.165], [7.746, 5.39, 13.702], [8.898, 4.103, 15.701], [6.591, 0.716, 11.551], [7.197, 1.58, 5.533], [8.213, 9.733, 10.266], [3.228, 4.315, 9.253], [6.266, 5.743, 11.63], [8.646, 0.603, 7.526], [3.711, 3.769, 10.664], [1.56, 3.396, 7.12], [2.054, 3.38, 8.666], [3.212, 7.229, 9.43], [2.312, 4.538, 13.354], [0.79, 7.741, 11.012], [3.546, 2.213, 11.213], [2.032, 8.156, 10.037], [7.62, 7.162, 7.832], [9.89, 1.242, 5.291], [4.726, 0.668, 8.616], [6.66, 9.871, 10.654], [4.62, 2.099, 12.414], [8.622, 8.436, 7.829], [9.744, 10.199, 10.646], [7.035, 6.856, 9.337], [4.009, 1.373, 9.852], [7.593, 9.495, 18.184], [9.582, 4.357, 9.073], [0.354, 4.46, 6.841], [0.022, 9.075, 11.542], [4.675, 0.869, 5.356], [4.265, 4.461, 6.525], [9.66, 1.185, 11.206], [3.661, 10.243, 5.961], [2.536, 5.777, 9.275], [8.454, 5.859, 7.248], [1.402, 6.95, 12.289], [5.608, 1.663, 7.693], [6.969, 3.149, 12.329], [6.298, 7.531, 6.945], [9.69, 4.915, 20.733], [6.259, 1.335, 24.403], [9.91, 8.498, 20.747], [4.821, 1.334, 22.878], [0.562, 4.997, 19.146], [10.076, 4.829, 22.873], [5.933, 10.083, 22.591], [8.704, 4.828, 24.342], [3.407, 6.589, 22.398], [10.071, 1.333, 22.874], [7.885, 1.335, 19.185], [4.819, 8.335, 22.883], [3.405, 10.087, 22.395], [7.406, 10.082, 23.975], [8.666, 3.074, 22.39], [3.235, 6.681, 20.236], [7.409, 6.582, 23.976], [7.41, 3.079, 23.973], [0.754, 5.048, 16.981], [4.964, 9.704, 18.543], [3.448, 8.339, 24.355], [8.622, 2.927, 20.178], [2.456, 0.084, 18.547], [8.659, 6.584, 22.391], [3.811, 10.11, 20.204], [8.469, 10.09, 20.012], [1.007, 8.334, 24.402], [6.845, 3.537, 20.131], [2.156, 6.584, 23.98], [5.536, 4.55, 19.085], [5.942, 3.082, 22.582], [10.018, 9.83, 18.576], [4.58, 1.384, 20.729], [2.894, 2.932, 20.356], [0.693, 3.081, 22.582], [6.265, 4.83, 24.403], [0.942, 10.121, 20.002], [2.001, 4.944, 20.55], [9.203, 3.895, 18.438], [2.158, 3.082, 23.977], [1.928, 6.525, 18.562], [7.225, 7.322, 17.237], [0.686, 6.584, 22.589], [4.706, 8.246, 20.716], [0.684, 10.085, 22.589], [8.638, 6.798, 20.374], [2.154, 10.085, 23.979], [8.7, 8.334, 24.346], [9.56, 6.607, 18.568], [6.059, 8.038, 18.851], [3.449, 1.334, 24.352], [3.414, 3.08, 22.394], [8.076, 5.377, 17.374], [5.934, 6.585, 22.592], [1.013, 4.831, 24.403], [10.07, 8.334, 22.875], [4.825, 4.831, 22.879], [2.219, 8.623, 20.345], [8.923, 6.628, 15.671], [8.978, 9.734, 15.786], [8.656, 10.084, 22.389], [4.47, 4.888, 20.777], [7.34, 8.386, 20.4], [6.26, 8.333, 24.406], [2.063, 1.128, 20.73], [7.136, 5.97, 19.363], [1.007, 1.337, 24.404], [0.645, 7.805, 16.643], [9.184, 8.383, 17.16], [4.038, 3.131, 18.641], [3.453, 4.833, 24.348], [8.699, 1.328, 24.348], [2.37, 2.64, 15.59], [1.298, 9.425, 14.611], [6.355, 4.488, 17.204], [1.188, 2.507, 13.677], [8.086, 2.318, 10.233], [6.404, 1.117, 14.22], [7.68, 0.862, 16.872], [3.92, 1.187, 17.336], [4.632, 6.507, 18.73], [9.858, 1.094, 20.728], [0.298, 2.703, 16.978], [6.4, 8.403, 14.668], [2.786, 6.384, 15.905], [1.224, 3.093, 18.981], [3.776, 4.469, 15.432]]}, "run_times": ["melt and quench of 2 cells with the learned potential PET-MAD, 64 runs (159 atoms): 3,173 to 6,071 s each on 4 vCPUs (AMD EPYC).", "r²SCAN relaxation, 127 runs (159 atoms): 117 to 1,198 s each on 16 vCPUs (AMD EPYC, Intel Xeon).", "HSE06 single point, 4 runs (159 atoms): 474 to 796 s each on 16 vCPUs (AMD EPYC, Intel Xeon)."]}